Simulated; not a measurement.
{"formula": "BaMgAgGe2", "space_group": "I-4m2", "property": "Bader charges", "method": {"name": "r²SCAN, with Bader's analysis of the density", "program": "our DFT code", "known_error": "In our tests on over 100 crystals, our DFT code's and VASP's mean charges of an element differed by 0.01 e in the median, and by about 0.3 e at most, in perchlorates, where our DFT code's match a calculation with all the electrons."}, "notes": ["A Bader charge is not an oxidation state: in a salt it's usually smaller, and in an alloy it also counts how the atoms share the space.", "Our own script averages the atoms' charges, and gives any maximum of the density on a bond between two like atoms of a non-metal or metalloid to those atoms.", "Electrons between the atoms, as in an electride, count as an atom's unless the density has a maximum there."], "values": {"mean_charges_e": {"Ba": 1.24, "Mg": 1.51, "Ag": -0.44, "Ge": -1.16}, "mean_basin_volumes_Å3": {"Ba": 26.6, "Mg": 7.4, "Ag": 24.4, "Ge": 29.9}}, "structure": {"cell": {"a": 4.586, "c": 11.243}, "sites": [["Ba", "2a", 0, 0, 0], ["Mg", "2c", 0, 0.5, 0.25], ["Ag", "2d", 0, 0.5, 0.75], ["Ge", "4e", 0, 0, 0.3865]], "relaxed_in": "r²SCAN", "starting_structure": "a calculated one from the Open Quantum Materials Database"}, "ground_state": {"method": "r²SCAN", "program": "our DFT code", "energy_above_hull_meV_per_atom": 0, "magnetic_order": "none"}, "repeats": [{"of": "Bader's analysis", "report": ["The program critic2 divided VASP's r²SCAN density of our DFT code's structure among the atoms by Bader's method.", "Bader charges, in e, as each element's mean: Ba +1.24, Mg +1.46, Ag −0.44 and Ge −1.13."]}], "run_times": {"this_property": ["Our DFT code, r²SCAN single point with Bader charges (5 atoms, 864 k-points): 21 s on 4 vCPUs (AMD EPYC)."]}}